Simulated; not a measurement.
{"formula": "RbLiF2", "space_group": "C2/c", "property": "surface energy and band edges", "of": {"face": "(0 0 1)", "termination": "Rb, with F at 0.12 Å beneath it as cut"}, "method": {"name": "r²SCAN on a slab, with HSE06 for the band edges that are marked so", "program": "dft", "known_error": "In our tests on ten faces, ionisation energies were on average 0.4 eV off in HSE06 and 0.8 in r²SCAN, and up to 1.1 and 1.7 too low (MgO), and seven faces' affinities 0.3 and 0.4 eV off on average, and up to 0.9 and 1.2; the surface energy is untested."}, "notes": ["The band edges are the crystal's own, and leave out the face's states in the gap.", "The cut breaks 18.7 Rb–F (2.82 to 2.98 Å) and 6.2 Li–F (1.85 Å) bonds per nm², for the two new faces together.", "The slab is bare and stoichiometric. A learned potential (PET-OMat) chose its cut and starting positions, from which r²SCAN relaxed it, with its middle held. A reconstruction may have been missed.", "The remaining notes are on the crystal's structure and ground state.", "The gap of a halide in r²SCAN is typically 25 to 35% too narrow, by our tests."], "caution": "Some of these results are doubtful; see the notes after them.", "structure": {"cell": {"a": 5.784, "b": 11.101, "c": 7.797, "beta": 96.1}, "sites": [["Rb", "8f", 0.2322, 0.0909, 0.4319], ["Li", "8f", 0.2429, 0.1982, 0.8608], ["F", "4e", 0, 0.3139, 0.25], ["F", "4e", 0, 0.8862, 0.25], ["F", "8f", 0.2096, 0.3607, 0.9159]], "relaxed_in": "r²SCAN", "starting_structure": "a calculated one from the Materials Project", "slab": {"atoms": 48, "thickness_A": 23.3, "surface_cell": {"a": 5.78, "b": 6.26, "gamma": 62.5}}}, "values": {"surface_energy_J_per_m2": 0.46, "ionisation_energy_eV": 6.92, "electron_affinity_eV": -0.39, "ionisation_energy_hse06_eV": 7.99, "electron_affinity_hse06_eV": -0.59, "filled_surface_states_above_valence_top_eV": 0.54, "tensile_surface_stress_averaged_over_directions_N_per_m": 0.3, "outer_atoms_move_out_from_slab_middle_A": {"Rb": -0.11}}, "ground_state": {"method": "r²SCAN", "program": "dft", "energy_above_hull_meV_per_atom": 4, "magnetic_order": "none"}, "notes_on_the_results": {"notes": ["The slab's lowest empty level lies 0.7 eV below the crystal's conduction band. It isn't counted as a state of the face, since it is bound by under 0.7 eV, if at all, and so probably spreads into the vacuum.", "The gap is wider than any in our tests, so the band edges may be off by more than in those."]}, "run_times": {"this_property": ["The learned potential PET-OMat, first guess at the structure, which DFT may not use (16 atoms): 11 s on 4 vCPUs (AMD EPYC).", "The learned potential PET-OMat, screening and relaxations of candidate slabs, 3 runs (at most 128 atoms): from 81 s (1 face) to 10 min (14 faces) on 16 vCPUs (AMD EPYC), summing to 13 min.", "r²SCAN relaxation in a fixed cell, 10 runs (9 k-points, cell with vacuum): from 10 s (32 atoms, 5 steps) to 36 s (48 atoms, 8 steps) on 16 vCPUs (AMD EPYC), summing to 3.1 min.", "r²SCAN single point, 10 runs: from 14 s (16 atoms, 4×4×4 k-mesh) to 42 s (32 atoms, 12 k-points, cell with vacuum) on 4 vCPUs (AMD EPYC), summing to 3.6 min.", "r²SCAN single point, 8 runs (cell with vacuum): from 12 s (32 atoms, 12 k-points) to 20 s (48 atoms, 16 k-points) on 16 vCPUs (AMD EPYC), summing to 2.1 min.", "r²SCAN single point with band energies, 5 runs (48 atoms, cell with vacuum): from 37 s (12 k-points, bands at 20 k-points) to 49 s (12 k-points, bands at 29 k-points) on 16 vCPUs (AMD EPYC), summing to 3.5 min.", "r²SCAN single point with band energies, 2 runs (16 atoms, bands at 1 k-point): 7 s (24 k-points) and 8 s (30 k-points) on 4 vCPUs (AMD EPYC).", "HSE06 single point with band energies (16 atoms, 24 k-points, bands at 2 k-points): 11 s on 16 vCPUs (AMD EPYC).", "HSE06 single point, 5 runs (32 atoms, cell with vacuum): from 24 s to 28 s (both of those: 6 k-points) on 16 vCPUs (AMD EPYC), summing to 2.1 min.", "Together these used 6.6 vCPU-hours.", "These runs were for 5 cuts of its faces together."]}}